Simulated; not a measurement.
{"material": "amorphous W₇₆Ni₂₄", "nominal_atomic_percent": {"Ni": 24.0, "W": 76.0}, "how_its_cells_were_made": "The learned potential PET-MAD-S 1.6 cooled 6 melts of about 100 atoms (starting temperature 2700 to 2900 K) at 21 to 23 K/ps, with its pressure corrected to DFT's, to 45% of their starting temperature, and then to 300 K in a few ps. VASP, in r²SCAN at one k-point, without spin, then relaxed each glass's atoms and volume at 0 K. So fast a quench leaves more disorder than a real glass has, and the composition may really crystallise or unmix.", "cell": "Number 1 of 5. One cell's values scatter about the glass's.", "atoms_in_the_cell": {"Ni": 24, "W": 76}, "structure": {"method": "A learned potential's quench, relaxed in r²SCAN by VASP.", "cubic_cell_side_angstrom": 11.437, "positions_angstrom": {"Ni": [[0.26, 5.66, 3.37], [1.83, 10.34, 4.82], [7.94, 7.62, 2.69], [10.12, 10.6, 8.74], [3.33, 1.99, 2.16], [6.7, 4.2, 5.52], [3.76, 8.48, 4.68], [10.01, 4.94, 5.07], [7.21, 5.45, 9.49], [3.6, 1.04, 4.56], [5.51, 1.84, 9.65], [10.87, 2.85, 10.44], [6.78, 10.99, 6.73], [2.0, 6.76, 8.98], [6.06, 7.96, 4.29], [3.71, 3.18, 8.62], [10.09, 7.48, 4.19], [3.96, 7.72, 2.37], [9.5, 7.13, 6.55], [1.83, 4.01, 1.96], [4.31, 3.43, 6.03], [11.43, 10.61, 1.18], [1.72, 9.33, 2.25], [11.35, 7.46, 8.0]], "W": [[1.54, 8.97, 11.2], [5.11, 4.44, 10.47], [0.42, 6.23, 5.88], [0.59, 0.27, 7.45], [7.94, 6.18, 4.83], [11.15, 0.9, 5.1], [1.38, 0.62, 3.06], [5.96, 3.97, 7.88], [8.78, 4.5, 7.49], [5.16, 0.28, 0.23], [2.88, 5.76, 4.07], [1.99, 3.24, 4.3], [6.23, 1.75, 5.21], [1.92, 4.65, 10.63], [7.79, 0.18, 9.33], [10.87, 3.28, 3.32], [8.04, 0.03, 4.05], [7.03, 6.61, 7.18], [8.0, 9.26, 7.98], [11.01, 9.22, 6.23], [9.15, 3.03, 0.98], [4.04, 5.0, 1.45], [7.58, 3.02, 3.14], [0.08, 3.2, 6.38], [0.06, 4.95, 8.39], [3.77, 10.54, 2.77], [10.09, 1.98, 8.24], [6.28, 9.71, 2.35], [2.53, 7.63, 6.62], [2.45, 11.35, 0.65], [1.75, 6.62, 1.57], [5.61, 0.95, 2.87], [11.1, 4.93, 0.95], [3.28, 2.45, 11.14], [1.3, 2.58, 8.9], [9.01, 2.56, 5.29], [0.09, 6.81, 10.55], [6.02, 5.65, 3.1], [7.65, 0.67, 1.19], [7.83, 2.82, 10.09], [4.74, 3.49, 3.63], [8.15, 9.02, 5.09], [10.02, 0.96, 2.51], [9.53, 4.85, 10.12], [4.38, 9.31, 0.17], [5.31, 10.45, 4.9], [4.4, 6.08, 8.37], [0.61, 2.03, 0.96], [3.61, 6.82, 11.04], [9.08, 7.16, 8.98], [2.41, 4.79, 7.08], [10.3, 9.23, 10.73], [10.77, 10.06, 3.79], [3.64, 8.69, 9.09], [5.35, 8.61, 6.89], [8.74, 7.16, 0.14], [6.02, 7.21, 0.81], [1.2, 9.37, 8.57], [6.15, 7.73, 9.67], [9.27, 11.22, 6.48], [4.9, 6.04, 5.7], [7.54, 1.99, 7.46], [10.88, 7.88, 1.81], [9.21, 5.43, 2.67], [5.88, 2.83, 0.93], [4.81, 1.11, 7.29], [9.7, 0.52, 11.12], [7.32, 9.71, 11.14], [5.49, 10.46, 9.1], [8.98, 9.8, 1.79], [3.13, 0.5, 9.22], [1.26, 7.93, 4.13], [7.36, 5.02, 0.72], [3.19, 10.36, 6.84], [2.43, 1.87, 6.6], [0.67, 0.2, 10.2]]}}, "density": {"method": "The volume that VASP's r²SCAN gave after the learned potential's quench.", "known_error": "Against 31 measured amorphous metals it was 3% high on average, and its root-mean-square error in a change was 9%.", "g_per_cm3": 17.1}, "resistivity": {"method": "Calculated by the Kubo–Greenwood formula, in r²SCAN without spin, by our plane-wave PAW DFT code, at 500 eV on a shifted 3×3×3 mesh. The formula's delta function is broadened to a half-width of 0.1 eV at 1/e of its height. The conductivity is averaged over the axes. The structure is VASP's relaxed one, with no thermal motion, so the temperature enters only by the Fermi function. Spin–orbit coupling, localisation beyond the cell, and a real sample's impurities, voids and surfaces are left out.", "known_error": "It narrowly missed our bar on 93 measured amorphous metals with under 40% of Mn, Fe and Co. It was about 10% low on average, and the root-mean-square error of the logarithm was 26% (32% among films), against 53% for one constant. By a split made afterwards, the 71 that are based on transition metals give 21% against 28%, with 83% of clearly different pairs in the right order, where our bar is 85%. All ten that measure over 300 µΩ cm came out at 0.4 to 0.7 of that. Only one of the 93 held nitrogen, and none was a boride or phosphide of an early transition metal.", "cautions": ["Some of these results are doubtful; see the notes after them."], "at_300_k_microohm_cm": 143.0, "at_other_broadenings_microohm_cm": {"0.05 eV": 163.0, "0.2 eV": 138.0, "0.4 eV": 133.0}, "notes_on_the_results": {"cautions": ["In this cell, the program found no broadening at which the conductivity is level at 300 K.", "Among the checked alloys that were calculated at 100 to 200 µΩ cm, one constant did as well as this method (22%), so a small difference from another such alloy may not be real."]}}, "density_of_states": {"method": "Our sums over the same levels, in r²SCAN without spin, by our plane-wave PAW DFT code, each broadened by exp(−x²/s²) with s = 0.15 eV, and counting both spins.", "known_error": "It wasn't checked against measurements. A measured Sommerfeld coefficient is larger than the bare one, by the electrons' coupling to vibrations and spins.", "at_the_fermi_level_per_ev_and_atom": 0.73}, "run_times": ["r²SCAN ground state and Kubo–Greenwood sums in our DFT code (100 atoms): 309 s on 16 vCPUs (AMD EPYC)."]}